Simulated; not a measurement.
{"formula": "Tl2IrBr2Cl4", "space_group": "C2/m", "property": "Mössbauer parameters", "of": {"nucleus": "193Ir"}, "method": {"name": "r²SCAN+rVV10", "program": "our DFT code", "known_error": "These runs use our DFT code's usual PAW data, as the ground state did."}, "notes": ["The hyperfine field rests on the calculated magnetic order, leaves out its orbital and dipolar parts, which can be as large, and isn't given as a value. It has hardly been tested at this nucleus, and may be several times off.", "Spin–orbit coupling is left out, which can move the gradients at and beside Tl and Ir. In our tests it moved some heavy elements' by next to nothing, and Bi's in Bi₂Se₃ by over half.", "The gradients are those of the magnetic state, whose order, uneven filling of the orbitals or slight distortion can give a site a gradient or an asymmetry that the structure's symmetry forbids.", "The gradient at Ir depends on how its open d shell is filled, which spin–orbit coupling, left out here, can change. In our tests on four salts of Fe with nearly degenerate d orbitals, the splittings were mostly 1.6 to 3 times too large.", "The remaining notes are on the crystal's structure and ground state.", "Without a U, r²SCAN+rVV10 can turn an insulating oxide or halide with moments into a metal.", "r²SCAN+rVV10 can give a metal moments that are too large, or that the real one lacks, and can choose the wrong order."], "structure": {"cell": {"a": 12.088, "b": 6.88, "c": 6.902, "beta": 125.02}, "sites": [["Tl", "4i", 0.2486, 0, 0.7612], ["Ir", "2a", 0, 0, 0], ["Br", "4i", 0.2481, 0, 0.2712], ["Cl", "8j", 0.0105, 0.2384, 0.7728]], "relaxed_in": "r²SCAN+rVV10", "starting_structure": "a calculated one from the Alexandria database"}, "values": {"sites": {"Ir": {"isomer_shift_mm_per_s": -1.14, "quadrupole_splitting_mm_per_s": 0.36, "Vzz_1e21_V_per_m2": 2.18, "asymmetry": 0.67, "Vzz_axis": "at 66° to its shortest bond (to Cl)", "contact_hyperfine_field_T": null}}}, "ground_state": {"method": "r²SCAN+rVV10", "program": "our DFT code", "energy_above_hull_meV_per_atom": 4, "magnetic_order": "ferromagnetic"}, "repeats": [{"of": "a Mössbauer calculation", "report": ["Where the record gives no value, any figure that this repeat has for it isn't a value either.", "Mössbauer parameters of ¹⁹³Ir, by VASP in r²SCAN+rVV10, for the crystal at rest. Every atom is held where it was in our DFT code's calculation of the quadrupole splitting.", "Ir: quadrupole splitting +0.62 mm/s, from Vzz = +3.99 at 81° to its shortest bond (to Cl) and η = 0.13.", "Vzz is in 10²¹ V/m², and the splitting is for Q = +751 mb.", "Spin–orbit coupling is left out, which can move the gradients at and beside Tl and Ir.", "By ABINIT in r²SCAN, with every atom held where it was in our DFT code's calculation, the isomer shift of ¹⁹³Ir is −1.18 mm/s at Ir. ABINIT freezes the core electrons, so it has a straight-line calibration of its own, which misses 7 measured sites by 0.18 mm/s on average.", "ABINIT's shift is for our DFT code's structure, and comes from a line of its own, fitted to nearly the same measured crystals. It leaves out the dispersion correction. The number of sites follows from the structure, which the repeat holds, so it isn't checked.", "In our repeats of about 150 crystals, VASP's gradients of over 10²¹ V/m² at Os to Hg differed in size from those of our DFT code by a median 19%, and were the larger four times in five."]}], "notes_on_the_results": {"notes": ["The parameters are for atoms at rest. Velocities are for the γ ray of 73 keV. The splitting has the sign of eQVzz, for the ground level's tabulated quadrupole moment Q of +751 mb (Stone, IAEA, INDC(NDS)-0833, 2021).", "At Ir, a coarser mesh of k-points changes the quadrupole splitting by 0.04 mm/s.", "At Ir the calculation gives a contact hyperfine field of −12.7 T, counted as positive along the crystal's net spin moment.", "By Löwdin's projections in our DFT code, Ir's d orbitals hold 7.50 electrons, and dxy + dx²−y² − (dxz + dyz)/2 − dz² is −0.03, with z along the axis of Vzz. These counts move charge from anions to cations, so they compare only between sites with like neighbours, and to about 0.03 electron. A positive imbalance makes Vzz more positive, but uneven p orbitals, which aren't counted, often outweigh it.", "The isomer shift is against Ir metal, from the density at the nucleus by a straight line that is fitted to the measured shifts of 7 sites. So few sites make the known error itself unsure, and five of them are complex ions, which we calculated in salts of our own choice."]}, "run_times": {"this_property": ["Our DFT code, r²SCAN+rVV10 single point with electric field gradients (9 atoms, 12×12×12 k-mesh, spin-polarised): 86 s on 16 vCPUs (Intel Xeon).", "Our DFT code, r²SCAN+rVV10 single point with electric field gradients on a coarser k-mesh as a check (9 atoms, 784 k-points, spin-polarised): 85 s on 16 vCPUs (Intel Xeon).", "Our DFT code, r²SCAN+rVV10 single point (9 atoms, 384 k-points, spin-polarised): 72 s on 16 vCPUs (Intel Xeon).", "Together these used 65 vCPU-minutes."]}}